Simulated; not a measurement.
{"formula": "VRhPt6", "space_group": "P4/mmm", "property": "magnetocrystalline anisotropy and orbital moments", "method": {"name": "r²SCAN with spin–orbit coupling, in the projected form, by second variation, summed by tetrahedra", "program": "dft", "known_error": "On 20 ferromagnetic metals in our tests, given their measured structures and orders, it had the measured easy direction for 16 and the anisotropy constant within a factor of two for 10, but another order can reverse its sign. r²SCAN has no unique form for spins that can tilt. On 60 random magnets with small cells, in the DFT code but with smearing, older PAW data and coarser k-meshes, the spin–orbit part in its multicollinear form, which we trust less, differed from the projected form's by a median of 21%, and had the other sign for 6. In the projected form, second variation came within 10% of self-consistent runs for 56 of the 58 of those that had both."}, "notes": ["In the calculated order, spins are opposed in all of the V–V pairs at 3.89 Å and in none at 5.51 Å. The real crystal's pattern can be another.", "With so heavy an element, second variation can be a third off a self-consistent result.", "The anisotropy is for 0 K, and includes the dipolar energy. We haven't tested the orbital moments against measurements.", "The remaining notes are on the crystal's structure and ground state.", "r²SCAN can give a metal moments that are too large, or that the real one lacks, and can choose the wrong order."], "structure": {"cell": {"a": 3.894, "c": 7.82}, "sites": [["V", "1a", 0, 0, 0], ["Rh", "1b", 0, 0, 0.5], ["Pt", "1c", 0.5, 0.5, 0], ["Pt", "1d", 0.5, 0.5, 0.5], ["Pt", "4i", 0, 0.5, 0.2441]], "relaxed_in": "r²SCAN", "starting_structure": "a calculated one from the Alexandria database"}, "values": {"anisotropy_constant_MJ_per_m3": -1.59, "anisotropy_energy_meV_per_magnetic_atom": -1.2, "easy_plane_at_right_angles_to": "c", "direction_is_clear_of_the_k_point_error": true, "orbital_moments_μB": {"spins along c": {"V": 0.057, "Rh": 0.046}, "spins along [110]": {"V": 0.086, "Rh": 0.07}}}, "ground_state": {"method": "r²SCAN", "program": "dft", "energy_above_hull_meV_per_atom": 47, "magnetic_order": "antiferromagnetic"}, "notes_on_the_results": {"notes": ["Spin–orbit coupling is added to the collinear state by second variation. In r²SCAN the spin moments within atomic spheres are V ±1.43, Rh ±0.65 μB. The magnetic atoms are taken to be those of V.", "The spins lie in the plane at right angles to c. Along c they cost 1.18 meV per magnetic atom more, so K = −1.59 MJ/m³, to within about 0.31 from the k-points and how they are summed.", "In meV per magnetic atom, the energy along [110] less that along c is made of −0.72 from spin–orbit coupling in second variation with smearing, −0.46 from removing the smearing and +0.01 from the dipolar fields between the atoms (without a sample's shape). Half the change in each element's spin–orbit energy is V +0.01, Rh +0.20, Pt −0.83. That splits what two elements cause together equally between them, and would add up to the first part if second order were exact. The shares leave out what removing the smearing adds, so they are at best a rough guide to which element causes the anisotropy.", "Orbital moments are means over a site's atoms, projected on orthogonalised (Löwdin) atomic orbitals, in second variation, and positive where parallel to the atom's spin.", "The dipolar part is summed over the spin density of the run without spin–orbit coupling. It leaves out each atom's field on itself, taking an atom to be all the points that lie nearest to it.", "In its projected form, r²SCAN sees the spin density only along the direction that is being tested, so a tilt of the spins away from that direction has no exchange field.", "The finest k-mesh has 6,615 points. The directions' energies are summed on it by tetrahedra, which have no smearing but converge more slowly with the k-mesh. The density, the spin and orbital moments and the elements' shares have a Gaussian smearing of 0.1 eV. The PAW data and the cutoff, of 627 eV, are the defaults of the DFT code."]}, "run_times": {"this_property": ["r²SCAN single point (16 atoms, 245 k-points, spin-polarised): 29 s on 8 vCPUs (Intel Xeon).", "NumPy and SciPy, dipolar sum over the spin density: 7 s on 8 vCPUs (Intel Xeon).", "r²SCAN single point with force-theorem magnetic anisotropy, continued from the converged state, 2 runs (16 atoms, 245 k-points, spin-polarised): 6.8 min (1,960-point k-mesh for the non-self-consistent bands) and 13 min (6,615-point k-mesh for the non-self-consistent bands) on 8 vCPUs (Intel Xeon).", "Together these used 2.7 vCPU-hours."]}}